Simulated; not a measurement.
{"formula": "BaCuSF", "space_group": "P4/nmm", "property": "point defect", "of": {"defect": "Cu vacancy"}, "method": {"name": "r²SCAN supercell at one k-point, searched from several starting structures in PBEsol, corrected for its size, and set against HSE06's band edges", "program": "VASP 6.6.1, with our DFT code for the band edges and the permittivity, and pydefect 0.10.1 for the correction", "known_error": "This sort of defect wasn't checked systematically, but donors' levels deeper than 0.1 eV were 0.4 eV from measured ones on average, and anion vacancies' 0.6 eV; formation energies were 0.5 eV off for Schottky and Frenkel pairs, nearly all in halides, and a like calculation of neutral oxygen vacancies was 0.8 eV off."}, "notes": ["Charges from +1 to −1 were calculated, in a supercell of 64 atoms whose images lie 11.6 Å apart. There, at one mean-value k-point, away from Γ, VASP relaxed seven defect structures with PBEsol, and then, with r²SCAN, the best at each charge that the defect held. A relaxation stops, often at its first step in the second functional, once it is predicted to gain under 4 meV more in the first or 8 meV in the second, and that gain is counted. One that runs out of steps may have up to 50 meV left. The size correction (after Kumagai and Oba) uses a static permittivity of 12.2 to 14.0 by axis.", "The remaining notes are on the crystal's structure and ground state.", "r²SCAN puts Cu's and Ag's filled d levels too high, so such a compound's gap is typically 0.6 to 1.1 eV too narrow, and can close."], "caution": "Some of these results are doubtful; see the notes after them.", "values": {"host_band_gap_eV": 2.76, "stable_charges": [0, -1], "transition_levels": [{"charges": "0/-1", "above_valence_band_eV": 0.12, "below_conduction_band_eV": 2.64, "kind": "shallow acceptor"}], "formation_energy_with_fermi_level_at_valence_band_top_eV": {"0": 0.6, "-1": 0.72}, "formation_energy_with_fermi_level_in_mid_gap_eV": -0.66, "growth_for_these_energies": {"favours_the_defect": "most", "chemical_potentials_from_elements_at_0_K_eV": {"Cu": -0.18}, "in_equilibrium_with": ["solid BaF₂ from the Materials Project", "solid BaS from the Materials Project", "solid BaCu₃S₃ from Alexandria"]}, "opposite_growth": {"chemical_potentials_from_elements_at_0_K_eV": {"Cu": 0.0}, "in_equilibrium_with": ["elemental Cu"], "adds_to_formation_energy_eV": 0.18}}, "structure": {"origin_choice": 2, "cell": {"a": 4.092, "c": 9.071}, "sites": [["Ba", "2c", 0.25, 0.25, 0.3209], ["Cu", "2a", 0.75, 0.25, 0], ["S", "2c", 0.25, 0.25, 0.8568], ["F", "2b", 0.75, 0.25, 0.5]], "relaxed_in": "r²SCAN", "starting_structure": "a calculated one from the Materials Project"}, "ground_state": {"method": "r²SCAN", "program": "our DFT code", "energy_above_hull_meV_per_atom": 0, "magnetic_order": "none"}, "notes_on_the_results": {"notes": ["Aligned by the mean electrostatic potential, HSE06's valence-band top lies 0.70 eV below r²SCAN's, and its conduction-band bottom 0.18 eV above r²SCAN's, whose gap is 1.87 eV with the supercell's settings. Unless it is said below, a deep level stays put while those edges move, so its depth changes by that edge's shift.", "The level (0/−1) is shallow: no deeper state of its hole was found by a search that began in PBEsol, and a hydrogen-like model with a calculated band mass of 1.5 free-electron masses binds it by roughly 0.12 eV.", "At a charge of −1, its 4 nearest S (at first 2.42 Å away) move about 0.1 Å outwards, and its 4 nearest Cu (at first 2.89 Å away) move by under 0.05 Å on average.", "F₂ is taken as no richer than at 1000 K and 1 bar, and all else is at 0 K. With the Fermi level less than 2.04 eV below the conduction-band bottom its energy is below zero, so it would form until it had pushed the Fermi level back.", "HSE06 often makes so wide a gap too narrow, by a few tenths of an eV or, in the widest, by over 2 eV, so levels may lie further from one edge or both than is given, and one just inside the true gap may be missed. The edges' error also passes into the formation energies of charged states, and of those with a shallow or localised carrier."]}, "run_times": {"this_property": ["Our DFT code, r²SCAN single point (8 atoms, 64 k-points): 16 s on 4 vCPUs (AMD EPYC 7R43).", "Our DFT code, HSE06 single point (8 atoms, 64 k-points): 10 s on 16 vCPUs (AMD EPYC).", "Our DFT code, r²SCAN single point with band energies (8 atoms, 128 k-points, bands at 4 k-points): 4 s on 4 vCPUs (AMD EPYC 9R45).", "Our DFT code, r²SCAN DFPT Γ-point phonons, permittivity and Born charges with their ground state (8 atoms, 100 k-points, further k-points of its own for the field's response): 63 s on 4 vCPUs (Intel Xeon 6975P-C).", "pydefect, finite-size charge corrections, 6 runs: 2 to 3 s each on 4 vCPUs (AMD EPYC), summing to 15 s.", "Its runs, timed or not, include those on the perfect crystal, and any on an element, but not those behind its hull of competing phases."]}}